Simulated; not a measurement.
{"formula": "PuOCl2", "space_group": "Immm", "property": "Bader charges", "method": {"name": "r²SCAN+rVV10, with Bader's analysis of the density", "program": "our DFT code", "known_error": "In our tests on over 100 crystals, our DFT code's and VASP's mean charges of an element differed by 0.01 e in the median, and by about 0.3 e at most, in perchlorates, where our DFT code's match a calculation with all the electrons."}, "notes": ["A Bader charge is not an oxidation state: in a salt it's usually smaller, and in an alloy it also counts how the atoms share the space.", "Our own script averages the atoms' charges, and gives any maximum of the density on a bond between two like atoms of a non-metal or metalloid to those atoms.", "The values leave out spin–orbit coupling.", "The remaining notes are on the crystal's structure and ground state.", "A partly filled 5f shell has several states in r²SCAN, and a calculation can end in one that is up to 0.1 eV per atom above the lowest, with another gap and another ranking of the magnetic orders.", "r²SCAN puts the filled 5f levels of plutonium too high and the empty ones too low, so the real gap may be much wider than r²SCAN's, as it was by 1.5 to 2 eV in our tests of three dioxides.", "r²SCAN+rVV10 can choose the wrong magnetic order, or give one to a crystal that really has none."], "caution": "The crystal's structure or ground state is in some doubt; see the notes after the results.", "values": {"mean_charges_e": {"Pu": 2.37, "O": -1.07, "Cl": -0.65}, "mean_basin_volumes_Å3": {"Pu": 18.1, "O": 16.7, "Cl": 29.6}}, "structure": {"cell": {"a": 4.107, "b": 4.252, "c": 10.754}, "sites": [["Pu", "2a", 0, 0, 0], ["O", "2b", 0, 0.5, 0.5], ["Cl", "4j", 0.5, 0, 0.3419]], "relaxed_in": "r²SCAN+rVV10", "starting_structure": "a calculated one from the Alexandria database"}, "ground_state": {"method": "r²SCAN+rVV10", "program": "our DFT code", "energy_above_hull_meV_per_atom": 93, "magnetic_order": "ferromagnetic", "kind_of_order_is_decided_in_this_method": false}, "notes_on_the_results": {"notes": ["The remaining notes are on the crystal's structure and ground state.", "The crystal's relaxation moved far from the starting structure.", "The ground state's moments on plutonium are the spins alone, without the orbital moments that spin–orbit coupling brings. The real moments on plutonium, and their order, may be quite different, or they may vanish.", "The magnetic order is undecided, since the lowest states are too close to rank with confidence.", "The gap depends on the order: in r²SCAN+rVV10 and on the same k-points, another state, with opposed spins and no net moment, has a gap that is 0.08 eV wider."]}, "run_times": {"this_property": ["Our DFT code, r²SCAN+rVV10 single point with Bader charges (4 atoms, 400 k-points, spin-polarised): 76 s on 4 vCPUs (Intel Xeon)."]}}